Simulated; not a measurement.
{"formula": "BaSe", "space_group": "Fm-3m", "property": "point defect", "of": {"defect": "F on Se's site"}, "method": {"name": "r²SCAN+rVV10 supercell at one k-point, searched from several starting structures in PBEsol, corrected for its size, and set against HSE06's band edges", "program": "VASP 6.6.1, with our DFT code for the band edges and the permittivity, and pydefect 0.10.1 for the correction", "known_error": "Twenty donors' levels were 0.15 eV from measured ones on average, but the seven deeper than 0.1 eV were 0.4 off and the worst 1.4; formation energies were 0.5 eV off for Schottky and Frenkel pairs, nearly all in halides, and a like calculation of neutral oxygen vacancies was 0.8 eV off."}, "notes": ["Charges from +1 to −1 were calculated, in a supercell of 54 atoms whose images lie 14.0 Å apart. There, at one mean-value k-point, away from Γ, VASP relaxed ten defect structures with PBEsol, and then, with r²SCAN+rVV10, the best at each charge that the defect held. A relaxation stops, often at its first step in the second functional, once it is predicted to gain under 4 meV more in the first or 8 meV in the second, and that gain is counted. One that runs out of steps may have up to 50 meV left. The size correction (after Kumagai and Oba) uses a static permittivity of 11.9.", "The remaining notes are on the crystal's structure and ground state.", "The gap in r²SCAN+rVV10 is typically 20 to 30% too narrow, by our tests."], "caution": "Some of these results are doubtful; see the notes after them.", "structure": {"cell": {"a": 6.609}, "sites": [["Ba", "4a", 0, 0, 0], ["Se", "4b", 0.5, 0.5, 0.5]], "relaxed_in": "r²SCAN+rVV10", "starting_structure": "a measured one from the Crystallography Open Database"}, "values": {"host_band_gap_eV": 2.81, "stable_charges": [1, 0], "transition_levels": [{"charges": "+1/0", "above_valence_band_eV": 2.77, "below_conduction_band_eV": 0.04, "kind": "shallow donor"}], "formation_energy_with_fermi_level_at_valence_band_top_eV": {"+1": -1.74, "0": 1.03}, "formation_energy_with_fermi_level_in_mid_gap_eV": -0.34, "growth_for_these_energies": {"favours_the_defect": "most", "chemical_potentials_from_elements_at_0_K_eV": {"F": -6.33, "Se": -4.79}, "in_equilibrium_with": ["elemental Ba", "solid BaF₂ from the Materials Project"]}}, "ground_state": {"method": "r²SCAN+rVV10", "program": "our DFT code", "energy_above_hull_meV_per_atom": 0, "magnetic_order": "none"}, "notes_on_the_results": {"notes": ["Aligned by the mean electrostatic potential, HSE06's valence-band top lies 0.32 eV below r²SCAN+rVV10's, and its conduction-band bottom 0.26 eV above r²SCAN+rVV10's, whose gap is 2.23 eV with the supercell's settings. Unless it is said below, a deep level stays put while those edges move, so its depth changes by that edge's shift.", "The level (+1/0) is shallow: no deeper state of its electron was found by a search that began in PBEsol, and a hydrogen-like model with a calculated band mass of 0.4 free-electron masses binds it by roughly 0.038 eV.", "At a charge of +1, it has 3 Ba at 2.75 Å, where Se had 6 Ba at 3.30 Å (of which 3 Ba are now 4.04 Å away), and lies 0.9 Å off the site.", "At a charge of −1 the extra electrons spread widely from each of the search's usual starting structures that settled in PBEsol, whose conduction band lies too low. So three distorted starting structures were relaxed again at a k-point where that band lies 0.25 eV higher. None gave a settled structure with those electrons localised in the gap. A DX centre isn't ruled out.", "F₂ is taken as no richer than at 1000 K and 1 bar, and all else is at 0 K. With the Fermi level less than 1.74 eV above the valence-band top its energy is below zero, so it would form until it had pushed the Fermi level back.", "Only the nearest neighbours are listed, so longer bonds may be left out. HSE06 often makes so wide a gap too narrow, by a few tenths of an eV or, in the widest, by over 2 eV, so levels may lie further from one edge or both than is given, and one just inside the true gap may be missed. The edges' error also passes into the formation energies of charged states, and of those with a shallow or localised carrier."]}, "run_times": {"this_property": ["Our DFT code, r²SCAN single point, 2 runs (2 atoms): 5 s (5×5×5 k-mesh) and 5 s (8×8×8 k-mesh) on 4 vCPUs (AMD EPYC).", "Our DFT code, r²SCAN single point with band energies, 4 runs (2 atoms): from 4 s (5×5×5 k-mesh, bands at 11 k-points) to 6 s (5×5×5 k-mesh, bands at 47 k-points) on 4 vCPUs (AMD EPYC), summing to 20 s.", "Our DFT code, HSE06 single point with band energies (2 atoms, 5×5×5 k-mesh, bands at 2 k-points): 10 s on 16 vCPUs (AMD EPYC).", "Our DFT code, r²SCAN DFPT Γ-point phonons, permittivity and Born charges with their ground state (2 atoms, 6×6×6 k-mesh, further k-points of its own for the field's response): 13 s on 4 vCPUs (AMD EPYC).", "pydefect, finite-size charge corrections, 8 runs: 2 s each on 4 vCPUs (AMD EPYC), summing to 16 s.", "Its runs, timed or not, include those on the perfect crystal, and any on an element, but not those behind its hull of competing phases."]}}